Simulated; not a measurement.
{"formula": "Sr2ScGaS5", "space_group": "Cmc2_1", "property": "Seebeck coefficient against doping and temperature", "of": {"carriers": "holes"}, "method": {"name": "Boltzmann equation at a constant relaxation time, on r²SCAN's bands with spin–orbit coupling", "program": "The DFT code and BoltzTraP2 26.3.1", "known_error": "In our only tests with gaps over 1 eV in r²SCAN, on three oxides and TiCoSb, whose gaps reach 2.2 eV, it fell short of all 14 measured coefficients, typically by a third. Our checks add no k-points between the lines that a note describes, so a value can occasionally be off by several times what they show, above all where many bands cross near an edge, as in a supercell."}, "notes": ["Each mass is that of one parabolic band with as many holes and the same conductivity or Seebeck coefficient.", "The values without an axis are for grains of all orientations side by side.", "While one sign of carrier conducts, the coefficient depends on how the relaxation time changes with energy, and not on its length. The second set of values has scattering in proportion to the density of states, which in doped crystals missed measurements by more, nearly always falling short, and sometimes had the wrong sign.", "Doping only moves the Fermi level in the static crystal's bands, which is crude at 10²¹ per cm³. Phonon drag and polarons are left out, and whether the crystal can be so doped or so heated isn't calculated.", "The remaining notes are on the crystal's structure and ground state.", "The gap in r²SCAN is typically 20 to 30% too narrow, by our tests."], "caution": "Some of these results are doubtful; see the notes after them.", "structure": {"cell": {"a": 3.861, "b": 17.436, "c": 12.265}, "sites": [["Sr", "4a", 0, 0.1177, 0], ["Sr", "4a", 0, 0.1299, 0.3634], ["Sc", "4a", 0, 0.2101, 0.6566], ["Ga", "4a", 0, 0.4404, 0.2476], ["S", "4a", 0, 0.0502, 0.6421], ["S", "4a", 0, 0.2919, 0.0191], ["S", "4a", 0, 0.3131, 0.3046], ["S", "4a", 0, 0.3509, 0.678], ["S", "4a", 0, 0.4989, 0.9062]], "relaxed_in": "r²SCAN", "starting_structure": "a calculated one from the Alexandria database"}, "values": {"net_doping_per_cm3": [1e+18, 1e+19, 1e+20, 1e+21], "seebeck_coefficient_microvolt_per_K": {"300 K": [572, 376, 198, 72], "600 K": [688, 490, 297, 129], "900 K": [752, 554, 358, 177]}, "seebeck_coefficient_with_scattering_by_density_of_states_microvolt_per_K": {"300 K": [480, 285, 115, 19], "600 K": [599, 401, 211, 63], "900 K": [669, 471, 277, 108]}, "seebeck_coefficient_by_axis_microvolt_per_K": {"a": {"300 K": [613, 416, 235, 106], "600 K": [742, 544, 349, 173], "900 K": [804, 606, 409, 220]}, "b": {"300 K": [552, 356, 181, 57], "600 K": [660, 462, 268, 90], "900 K": [706, 508, 311, 119]}, "c": {"300 K": [578, 382, 194, 39], "600 K": [668, 470, 274, 105], "900 K": [730, 532, 335, 158]}}, "conductivity_over_relaxation_time_1e18_per_ohm_m_s": {"300 K": [0.018, 0.17, 1.6, 11], "600 K": [0.012, 0.12, 1.2, 9.5], "900 K": [0.0098, 0.097, 0.96, 8.2]}, "conductivity_over_relaxation_time_by_axis_1e18_per_ohm_m_s": {"a": {"300 K": [0.012, 0.12, 1.2, 13], "600 K": [0.012, 0.12, 1.2, 13], "900 K": [0.012, 0.12, 1.2, 12]}, "b": {"300 K": [0.028, 0.28, 2.4, 14], "600 K": [0.017, 0.17, 1.6, 11], "900 K": [0.011, 0.11, 1.1, 7.9]}, "c": {"300 K": [0.012, 0.12, 1.2, 6.5], "600 K": [0.0082, 0.082, 0.78, 5.3], "900 K": [0.0058, 0.058, 0.56, 4.4]}}, "fermi_level_below_the_valence_band_top_eV": {"300 K": [-0.1, -0.04, 0.03, 0.14], "600 K": [-0.28, -0.16, -0.04, 0.12], "900 K": [-0.49, -0.31, -0.13, 0.08]}, "conductivity_mass_in_electron_masses": {"300 K": [1.6, 1.6, 1.8, 2.5], "600 K": [2.3, 2.3, 2.3, 3.0], "900 K": [2.9, 2.9, 2.9, 3.4]}, "seebeck_mass_in_electron_masses": {"300 K": [1.8, 1.9, 2.0, 2.5], "600 K": [2.3, 2.3, 2.3, 2.5], "900 K": [2.5, 2.5, 2.5, 2.6]}, "highest_power_factor_over_relaxation_time_1e10_W_per_m_K2_s": {"300 K": 7.2, "600 K": 16, "900 K": 26}, "doping_at_that_power_factor_per_cm3": {"300 K": 3e+20, "600 K": 6e+20, "900 K": 1e+21}, "seebeck_coefficient_at_that_power_factor_microvolt_per_K": {"300 K": 127, "600 K": 159, "900 K": 177}, "gap_of_these_bands_eV": 2.26}, "ground_state": {"method": "r²SCAN", "program": "dft", "energy_above_hull_meV_per_atom": 13, "magnetic_order": "none"}, "notes_on_the_results": {"notes": ["The bands have a gap of 2.26 eV, against a gap of 2.28 eV without spin–orbit coupling.", "The sums count the calculated bands' states within 1.2 eV of the band edges, with BoltzTraP2's limit on the Fermi function's argument (fd._FD_XMAX) set to 60. For the second set, our script finds the mean squared velocity at each energy in bins of 0.005 meV, on up to eight randomly shifted k-meshes.", "BoltzTraP2 interpolated the bands from 238 k-points that symmetry leaves distinct, and misses further points near the edges by about 1 meV. The crystal's lattice planes lie up to 12.3 Å apart, so each k-point near a band edge was put on a line of 12 across the zone, at right angles to those planes. As a check, the sums were repeated with lines of half as many, and with a Fourier series that is smoother from one line to the next, each time with other random shifts. That changes the given tables of Seebeck coefficients and conductivities by 4% or less, with a coefficient's size taken as at least 86 μV/K and at most 500.", "The highest power factor is sought among the dopings of 10¹⁷ to 10²¹ per cm³ that give the coefficient the carriers' own sign, and leave the Fermi level within 0.5 eV of the gap. At 900 K it is still rising at one of those limits."]}, "run_times": {"this_property": ["r²SCAN+SOC single point with band energies, 3 runs (18 atoms, 24 k-points): from 22 s (bands at 28 k-points) to 77 s (bands at 36 k-points) on 16 vCPUs, summing to 2.8 min.", "r²SCAN+SOC single point with band energies (18 atoms, 24 k-points, bands at 141 k-points): 6.0 min on 16 vCPUs (Intel Xeon).", "BoltzTraP2, band interpolation and Boltzmann transport, 3 runs (18 atoms, 36 bands): from 37 s (238 irreducible k-points) to 38 s (178 irreducible k-points) on 4 vCPUs (Intel Xeon), summing to 1.9 min.", "Together these used 2.5 vCPU-hours."]}}